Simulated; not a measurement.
{"formula": "PbTe", "space_group": "Fm-3m", "property": "point defect", "of": {"defect": "Bi on Pb's site"}, "method": {"name": "r²SCAN+rVV10 supercell at one k-point, searched from several starting structures in PBEsol, corrected for its size, and set against HSE06's band edges", "program": "VASP 6.6.1, with our DFT code for the band edges and the permittivity, and pydefect 0.10.1 for the correction", "known_error": "Twenty donors' levels were 0.15 eV from measured ones on average, but the seven deeper than 0.1 eV were 0.4 off and the worst 1.4; formation energies were 0.5 eV off for Schottky and Frenkel pairs, nearly all in halides, and a like calculation of neutral oxygen vacancies was 0.8 eV off."}, "notes": ["Charges from +1 to −1 were calculated, in a supercell of 54 atoms whose images lie 13.8 Å apart. There, at one mean-value k-point, away from Γ, VASP relaxed nine defect structures with PBEsol, and then, with r²SCAN+rVV10, the best at each charge that the defect held. A relaxation stops, often at its first step in the second functional, once it is predicted to gain under 4 meV more in the first or 8 meV in the second, and that gain is counted. One that runs out of steps may have up to 50 meV left. The size correction (after Kumagai and Oba) uses a static permittivity of over 200.", "Only the nearest neighbours are listed, so longer bonds may be left out.", "The remaining notes are on the crystal's structure and ground state.", "The ground state's two gaps alone don't show whether spin–orbit coupling has inverted the bands.", "Without spin–orbit coupling, the gap in r²SCAN+rVV10 of a compound of Pb, Bi or Po can be far wider than the real one, as it is in PbTe and Bi₂Te₃.", "With spin–orbit coupling a gap in r²SCAN+rVV10 is usually too narrow, unless the bands are inverted, so it needn't be nearer the real one than the gap without."], "caution": "The crystal's structure or ground state is in some doubt; see the notes after the results.", "values": {"host_band_gap_eV": 1.15, "stable_charges": [1, 0], "transition_levels": [{"charges": "+1/0", "above_valence_band_eV": 1.15, "below_conduction_band_eV": 0.0, "kind": "shallow donor"}], "formation_energy_with_fermi_level_at_valence_band_top_eV": {"+1": -0.43, "0": 0.71}, "formation_energy_with_fermi_level_in_mid_gap_eV": 0.14, "growth_for_these_energies": {"favours_the_defect": "most", "chemical_potentials_from_elements_at_0_K_eV": {"Bi": -0.03, "Pb": -0.54}, "in_equilibrium_with": ["solid Bi₄Te₃ from the Materials Project", "solid PbBi₂Te₄ from the Materials Project"]}}, "structure": {"cell": {"a": 6.491}, "sites": [["Pb", "4a", 0, 0, 0], ["Te", "4b", 0.5, 0.5, 0.5]], "relaxed_in": "r²SCAN+rVV10", "starting_structure": "a calculated one from the Materials Project"}, "ground_state": {"method": "r²SCAN+rVV10", "program": "our DFT code", "energy_above_hull_meV_per_atom": 0, "magnetic_order": "none"}, "notes_on_the_results": {"notes": ["Aligned by the mean electrostatic potential, HSE06's valence-band top lies 0.13 eV below r²SCAN+rVV10's, and its conduction-band bottom 0.01 eV above r²SCAN+rVV10's, whose gap is 1.02 eV with the supercell's settings. These values leave out spin–orbit coupling, which narrows the ground state's gap by 0.93 eV. Unless it is said below, a deep level stays put while those edges move, so its depth changes by that edge's shift.", "The level (+1/0) is shallow: no deeper state of its electron was found by a search that began in PBEsol, and a hydrogen-like model with a calculated band mass of 0.18 free-electron masses binds it by under 0.01 eV.", "At a charge of +1, it has 6 Te at 3.14 to 3.20 Å, where Pb had 6 Te at 3.25 Å.", "Spin–orbit coupling is left out, and could move a level in the 6p shell of Bi by half an eV or more, though hardly one in its 6s shell. At a charge of −1 the extra electrons spread widely from each of the search's usual starting structures that settled in PBEsol, whose conduction band lies too low. So three distorted starting structures were relaxed again at a k-point where that band lies 0.48 eV higher. None gave a settled structure with those electrons localised in the gap. A DX centre isn't ruled out.", "With the Fermi level less than 0.43 eV above the valence-band top its energy is below zero, so it would form until it had pushed the Fermi level back.", "The remaining notes are on the crystal's structure and ground state.", "The crystal's relaxation moved far from the starting structure.", "The crystal's relaxation began in space group Pnma with 8 atoms in the primitive cell, and ended within 0.03 Å of the higher symmetry of space group Fm-3m."]}, "run_times": {"this_property": ["Our DFT code, r²SCAN single point, 2 runs (2 atoms): 3 s (8×8×8 k-mesh) and 6 s (5×5×5 k-mesh) on 4 vCPUs (Intel Xeon).", "Our DFT code, r²SCAN single point with band energies, 3 runs (2 atoms): from 3 s (5×5×5 k-mesh, bands at 47 k-points) to 6 s (5×5×5 k-mesh, bands at 13 k-points) on 4 vCPUs, summing to 13 s.", "Our DFT code, HSE06 single point with band energies (2 atoms, 6×6×6 k-mesh, bands at 1 k-point): 8 s on 16 vCPUs (AMD EPYC).", "Our DFT code, r²SCAN DFPT Γ-point phonons, permittivity and Born charges with their ground state (2 atoms, 7×7×7 k-mesh, 11×11×11 k-mesh for the density and further k-points of its own for the field's response): 46 s on 4 vCPUs (AMD EPYC).", "Our DFT code, r²SCAN DFPT Γ-point phonons with their ground state (2 atoms, 11×11×11 k-mesh): 12 s on 4 vCPUs (AMD EPYC).", "pydefect, finite-size charge corrections, 8 runs: 2 to 3 s each on 4 vCPUs (AMD EPYC), summing to 20 s.", "Its runs, timed or not, include those on the perfect crystal, and any on an element, but not those behind its hull of competing phases."]}}